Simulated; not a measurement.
{"formula": "UV2O6", "space_group": "P4_2/mnm", "property": "refractive index and optical absorption", "method": {"name": "r²SCAN+U by independent particles, moved to HSE06's gap, without excitons, local fields, phonons or spin–orbit coupling", "program": "dft", "known_error": "We have no test on magnets, and in our tests on 54 other crystals with direct gaps over 1.2 eV, it missed the refractive index measured below the gap by 3% on average."}, "notes": ["Spin–orbit coupling, which is left out, splits a partly filled f shell, and may change the gap and this spectrum markedly.", "HSE06 can hold up moments and open a false gap in a compound that is really a metal, as many with one d electron or a mixed valence are.", "The onsets share the error of HSE06's gap. We have no test on such magnets, and in our tests on four magnetic dioxides of actinides HSE06 missed the measured gap by 0.3 eV on average.", "Coordinates of k are in the reciprocal axes of the conventional cell.", "The remaining notes are on the crystal's structure and ground state.", "The ground state's moments on uranium are the spins alone, without the orbital moments that spin–orbit coupling brings. The real moments on uranium, and their order, may be quite different, or they may vanish.", "In our tests on oxides, the gap in r²SCAN with a U missed measured ones by 0.5 eV on average, and was about as often too wide as too narrow.", "r²SCAN+U can choose the wrong magnetic order, or give one to a crystal that really has none."], "structure": {"cell": {"a": 4.694, "c": 9.488}, "sites": [["U", "2a", 0, 0, 0], ["V", "4e", 0, 0, 0.3314], ["O", "4f", 0.3108, 0.3108, 0], ["O", "8j", 0.2976, 0.2976, 0.3278]], "relaxed_in": "r²SCAN+U (U = 1 eV on uranium and 1 eV on V)", "starting_structure": "a calculated one from the Alexandria database"}, "values": {"refractive_index_at_long_wavelengths": 2.56, "electronic_permittivity": 6.58, "refractive_index_at_589_nm": 2.89, "refractive_index_at_589_nm_by_polarisation": {"across c": 3.04, "along c": 2.59}, "birefringence_at_long_wavelengths": 0.098, "birefringence_at_589_nm": 0.448, "abbe_number": null, "onset_of_direct_absorption_at_1_per_μm_eV": 1.89, "onset_above_band_gap_eV": 0.07, "onset_of_direct_absorption_at_10_per_μm_eV": 2.28, "direct_absorption_at_589_nm_per_μm": 4.5, "efficiency_of_an_ideal_solar_cell_0.5_μm_thick_by_direct_absorption_percent": 24.1}, "ground_state": {"method": "r²SCAN+U", "program": "dft", "energy_above_hull_meV_per_atom": 52, "magnetic_order": "ferromagnetic"}, "notes_on_the_results": {"notes": ["Every transition is moved up by 1.25 eV, which makes the least direct gap 1.87 eV, as in HSE06. The band gap in HSE06 is 1.81 eV, and without phonons nothing is absorbed between the two.", "The transition across r²SCAN+U's least direct gap, at a point near k = (0.24, 0.24, 0), is forbidden or nearly so: its Kane energy 2|p|²/m is under 0.01 eV. No transition at that point up to 3.0 eV higher has a mean Kane energy of 1 eV.", "The polarisations' onsets lie close together: their spread, from where one reaches 1 per μm to where all do, is 0.01 eV.", "Up to 9 eV, the mean ε₂, smoothed by 0.1 eV, has peaks of 4.7 at 2.5 eV, 5.3 at 3.7 eV, 5.1 at 5.6 eV and 5.2 at 6.8 eV.", "Light of 589 nm lies above the direct gap, so the index there is the real part of a complex one, which we haven't tested and which can change fast with the wavelength. The mean index doesn't rise from 656 nm to 486, where it is 3.13 and 2.77, so it has no Abbe number.", "Sunlight (AM1.5G) offers 19.3 mA/cm² above the band gap of 1.81 eV, of which a film 500 nm thick on a mirror, with no reflection at its front, absorbs 17.3 by direct transitions. With only the radiative loss of a perfect absorber with that gap, a film's efficiency would be 24.1%. That is as uncertain as the absorption near the edge.", "The shift exceeds the gap that it corrects, so the strength of the absorption near the edge is uncertain. Where that absorption is strong, the index is uncertain too, even at long wavelengths. In a magnet one shift for all transitions is crude, and those within an ion's own shell, which colour many such crystals, are missing. With uranium, spin–orbit coupling could lower the edge by anything from almost nothing to about 1.2 eV, and no value from this spectrum is corrected for that. If p, d or f levels of uranium form a band edge, spin–orbit coupling mixes them, which can brighten a weak or forbidden transition, though not one that parity forbids. r²SCAN+U misplaces the f levels of uranium, so the transitions from or to them are unreliable.", "The remaining notes are on the crystal's structure and ground state.", "Another structure of this formula, one from the Materials Project in space group P-1, lies 44 meV per atom below the crystal.", "The gap depends on the magnetic order: on the k-points of the final runs in r²SCAN+U, an order with opposed spins at +14.7 meV per V has a gap about 0.3 eV wider than the given order's."]}, "run_times": {"this_property": ["HSE06 single point with band energies, 2 runs (18 atoms, 75 k-points, bands at 7 k-points, spin-polarised): 5.2 to 7.5 min each on 16 vCPUs (Intel Xeon).", "PBEsol+U single point, 2 runs (18 atoms, 18 k-points, spin-polarised): 10 to 12 s each on 4 vCPUs (Intel Xeon).", "PBEsol+U search for the lowest filling of the orbitals (18 atoms, 18 k-points, spin-polarised, light settings): 74 s on 4 vCPUs (Intel Xeon).", "r²SCAN+U single point with independent-particle optics, 2 runs (18 atoms, 192 k-points, spin-polarised): 99 s (1 k-point for the optics, 67 empty bands) and 46 min (93 empty bands, k·p interpolation between the k-points) on 4 vCPUs (Intel Xeon).", "Together these used 6.7 vCPU-hours."]}}